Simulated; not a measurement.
{"material": "amorphous SiO₂/largely crystalline HfO₂ with an oxide layer of 75% La and 25% Ga", "family": "dipole layers between amorphous silica and largely crystalline hafnia", "design": {"dopant": "La", "codopant": "Ga", "share": 25}, "added_cations_1e14_per_cm2": {"Ga": 1.81, "La": 5.44}, "method": "Learned potentials made this structure. NEP89 quenched the two films, and PET-MAD relaxed them, and then, with every mass set to 25 u, melted the middle of the stack at 5000 K, held it at 3200 K for 4.5 ps, cooled it to 1400 K in 9 ps and then to 100 K, and relaxed it. r²SCAN at 500 eV (PAW, Γ point, dipole correction) then relaxed it for up to 12 steps, towards 0.12 eV/Å. Atoms tagged 0 stayed where the potentials put them, and those tagged 2 moved as one body. The undoped stacks' and crystalline oxides' values were calculated beforehand in the DFT code, with the same PAW files. A threshold shift is the vacuum step of a blank, which is the same stack with a layer of HfO₂, less this stack's.", "check_against_measurements": "This method missed its check: for six elements, differences between mean shifts were 0.32 V off, where 0.25 was allowed and predicting no change gives 0.44. That supports a large change's direction, and not its size. The other quantities are unchecked. No measured shift was compared for Ga.", "limits": "There is no silicon channel, gate metal or fixed charge, and the layer was put at the interface by hand. The potentials have no explicit long-range electrostatics. PET-MAD's energies favour large dipoles more than r²SCAN's do, so it probably exaggerates differences between layers. The slab's free faces can set its gap. The melt's height is fixed by an assumed volume for each oxide, which the added thickness mostly repeats.", "note": "This is one small glass. Its step scatters from glass to glass by 0.6 to 1.2 V, depending on the layer, so only the mean of many is a prediction. A state's shares are as the DFT code divides it among the atoms, and another division would give other shares.", "zero_of_the_shifts": "The blank only adds HfO₂ to HfO₂, which should shift nothing, yet its vacuum step lies 0.26 ± 0.05 V from that of the stack with no layer, for an unknown cause. So the zero of these shifts is unsure by about that much, and those from the blank were mostly more negative than the measured ones.", "threshold_shift_of_all_cells_V": {"mean": -0.557, "standard_error": 0.062, "cells": 128, "mean_from_the_stack_with_no_layer": -0.292}, "r2SCAN": {"vacuum_step_hafnia_less_silica_eV": -1.043, "slab_gap_eV": 4.14, "highest_filled_state_shares": {"Si": 0.02, "O": 0.95, "Hf": 0.0, "Ga": 0.0, "La": 0.03}, "lowest_empty_state_shares": {"Si": 0.01, "O": 0.43, "Hf": 0.51, "Ga": 0.02, "La": 0.02}, "threshold_shift_V": -0.573, "largest_force_left_eV_per_angstrom": 0.086, "dopants": {"Ga": {"effective_coordination_number": 3.95, "oxygen_bond_angstrom": 1.836, "share_of_its_oxygens_on_Si": 0.38, "share_of_its_oxygens_on_Hf": 0.62}, "La": {"effective_coordination_number": 4.43, "oxygen_bond_angstrom": 2.361, "share_of_its_oxygens_on_Si": 0.67, "share_of_its_oxygens_on_Hf": 0.29}}, "Si_O_Si_bridges": 40, "oxygens_on_one_Si": 16, "O_O_bonds": 0}, "structure_from_the_learned_potentials": {"cell_angstrom": [10.5, 10.5, 29.0], "elements": "Si O Si O O O O O O Si O O O O Si Si O Si O Si O O O O Si O Si Si O O Si O O Si Si Si O O O Si O Si O O O Si Si Si Si O O O O O O O O O O O Si Si O O Si O O Si O O O O Hf O O O O O O O O O O O Hf Hf Hf O Hf O O O O O Hf Hf O O Hf O Hf O O O Hf O O O O Hf Hf O O Hf O O O O Hf Hf O O Hf Hf O O Hf O O Hf O O O Hf Hf O O O Hf O Hf O Hf O O Ga O O O La Ga La O O O O O La O La La O La O", "tags": "11101010110010101110000110000110000010011010110111100110111000100001110011112122211211121222111221212222121122212221211121121112211112211221222211111111111111111111", "positions_angstrom": [[5.97, 9.934, 10.617], [10.441, 0.852, 10.194], [2.945, 7.944, 11.916], [9.895, 1.526, 6.107], [9.799, 3.476, 18.004], [2.95, 8.216, 5.384], [7.777, 1.82, 16.57], [3.954, 6.67, 8.809], [7.709, 4.608, 12.181], [8.163, 3.132, 11.578], [7.539, 0.433, 5.338], [5.524, 9.154, 5.31], [8.434, 8.894, 13.373], [8.316, 4.594, 7.75], [6.968, 8.348, 13.07], [4.426, 3.384, 8.632], [4.243, 5.505, 16.161], [7.261, 4.432, 8.95], [2.228, 2.058, 10.424], [0.412, 2.685, 6.65], [1.203, 8.597, 7.296], [1.874, 0.763, 8.274], [1.94, 2.366, 6.233], [7.318, 5.808, 9.833], [8.01, 5.954, 11.294], [10.326, 4.081, 6.085], [7.068, 9.426, 5.78], [8.041, 10.284, 8.379], [0.317, 2.795, 8.278], [5.617, 8.615, 9.774], [0.693, 1.002, 15.155], [9.375, 7.399, 7.33], [2.1, 6.208, 6.879], [9.219, 7.242, 5.712], [4.06, 9.236, 6.039], [2.875, 1.327, 7.084], [2.637, 4.661, 13.746], [3.12, 4.274, 8.304], [8.546, 5.795, 5.387], [6.19, 2.054, 16.742], [6.211, 9.567, 12.198], [1.636, 7.568, 6.106], [6.081, 8.007, 14.411], [5.764, 4.244, 8.279], [7.785, 3.279, 9.968], [3.819, 1.857, 10.915], [8.265, 1.59, 6.215], [4.195, 8.236, 9.1], [0.507, 6.842, 10.508], [4.602, 3.072, 10.196], [7.467, 10.292, 9.933], [0.289, 7.352, 5.18], [3.415, 0.221, 6.04], [9.635, 6.152, 11.116], [3.164, 8.547, 10.339], [9.588, 9.929, 8.044], [7.16, 7.067, 12.101], [4.746, 0.521, 10.58], [7.414, 1.832, 12.152], [7.849, 1.303, 7.794], [10.303, 8.498, 8.093], [2.657, 5.803, 8.353], [1.432, 5.955, 9.471], [7.112, 9.356, 7.412], [8.732, 4.411, 6.206], [4.313, 8.902, 7.59], [8.168, 8.371, 5.178], [0.987, 1.642, 9.318], [8.08, 4.598, 16.292], [10.452, 8.119, 9.654], [4.19, 2.051, 7.73], [7.878, 3.098, 5.714], [4.204, 9.994, 18.391], [2.504, 3.65, 18.103], [2.14, 1.394, 14.554], [0.808, 8.605, 19.918], [0.801, 4.364, 23.821], [9.606, 6.037, 18.251], [4.302, 4.365, 23.821], [0.802, 9.614, 23.821], [9.554, 1.955, 21.812], [0.806, 3.369, 20.012], [4.38, 0.813, 20.114], [7.802, 9.612, 23.82], [7.925, 10.037, 18.334], [4.238, 4.868, 18.123], [6.049, 7.374, 19.679], [4.303, 9.613, 23.821], [2.55, 7.467, 19.706], [6.053, 9.93, 22.001], [6.05, 1.957, 21.812], [9.553, 9.93, 22.0], [7.667, 9.582, 16.333], [9.737, 2.908, 11.944], [0.837, 4.789, 18.581], [2.551, 8.463, 23.392], [4.299, 7.173, 23.759], [9.63, 8.812, 18.026], [9.553, 3.213, 23.394], [3.745, 2.144, 12.484], [4.303, 5.798, 22.291], [7.804, 4.364, 23.822], [7.805, 7.172, 23.762], [4.304, 1.923, 23.768], [9.55, 7.474, 19.685], [2.552, 4.682, 22.003], [10.348, 0.223, 14.009], [2.448, 6.163, 18.107], [9.553, 4.677, 21.999], [6.053, 3.213, 23.395], [9.553, 8.462, 23.392], [7.711, 0.84, 20.092], [0.802, 7.171, 23.765], [4.304, 0.551, 22.296], [2.546, 7.209, 21.808], [7.763, 3.359, 19.628], [0.803, 1.922, 23.767], [0.731, 10.434, 16.375], [7.86, 4.898, 18.249], [0.834, 10.109, 18.47], [2.554, 1.96, 21.813], [5.284, 1.921, 15.458], [9.547, 2.209, 19.709], [2.552, 3.215, 23.396], [0.825, 0.851, 20.149], [5.95, 8.691, 18.026], [2.603, 2.261, 19.685], [6.054, 4.681, 22.003], [6.053, 7.206, 21.809], [6.008, 2.206, 19.71], [7.798, 8.611, 19.782], [4.365, 3.38, 19.794], [0.772, 7.236, 15.558], [7.804, 0.548, 22.294], [0.802, 5.8, 22.292], [10.498, 2.497, 15.319], [2.597, 0.822, 18.264], [7.802, 1.922, 23.763], [0.804, 0.55, 22.295], [4.26, 6.075, 20.008], [7.805, 5.797, 22.292], [9.556, 7.206, 21.81], [6.052, 8.463, 23.391], [2.554, 9.934, 22.004], [5.918, 0.881, 17.984], [9.068, 3.077, 16.265], [4.28, 8.616, 19.896], [1.4, 7.314, 11.764], [2.521, 8.789, 18.038], [1.424, 3.087, 12.965], [6.046, 8.843, 16.102], [9.167, 0.344, 12.002], [5.874, 3.359, 17.729], [7.815, 6.118, 20.145], [3.968, 6.786, 12.423], [6.117, 5.954, 18.213], [4.356, 9.568, 16.183], [4.164, 0.378, 14.046], [2.993, 9.139, 13.007], [9.697, 8.712, 15.4], [4.673, 5.087, 13.776], [0.843, 6.07, 20.169], [2.801, 7.414, 15.935], [9.575, 0.777, 18.327]]}, "structure_after_r2SCAN": {"cell_angstrom": [10.5, 10.5, 29.0], "elements": "Si O Si O O O O O O Si O O O O Si Si O Si O Si O O O O Si O Si Si O O Si O O Si Si Si O O O Si O Si O O O Si Si Si Si O O O O O O O O O O O Si Si O O Si O O Si O O O O Hf O O O O O O O O O O O Hf Hf Hf O Hf O O O O O Hf Hf O O Hf O Hf O O O Hf O O O O Hf Hf O O Hf O O O O Hf Hf O O Hf Hf O O Hf O O Hf O O O Hf Hf O O O Hf O Hf O Hf O O Ga O O O La Ga La O O O O O La O La La O La O", "tags": "11101010110010101110000110000110000010011010110111100110111000100001110011112122211211121222111221212222121122212221211121121112211112211221222211111111111111111111", "positions_angstrom": [[5.942, 9.991, 10.603], [10.464, 0.877, 10.201], [2.99, 7.856, 11.876], [9.895, 1.526, 6.107], [10.026, 3.664, 17.483], [2.95, 8.216, 5.384], [7.89, 2.054, 15.896], [3.954, 6.67, 8.809], [7.606, 4.719, 12.13], [8.04, 3.216, 11.588], [7.539, 0.433, 5.338], [5.524, 9.154, 5.31], [8.54, 8.879, 13.137], [8.316, 4.594, 7.75], [7.051, 8.37, 12.918], [4.426, 3.384, 8.632], [4.517, 5.538, 15.735], [7.246, 4.444, 8.924], [2.25, 2.121, 10.385], [0.412, 2.685, 6.65], [1.203, 8.597, 7.296], [1.874, 0.763, 8.274], [1.94, 2.366, 6.233], [7.322, 5.85, 9.733], [7.997, 6.006, 11.189], [10.326, 4.081, 6.085], [7.068, 9.426, 5.78], [8.041, 10.284, 8.379], [0.317, 2.795, 8.278], [5.587, 8.676, 9.768], [0.815, 0.977, 14.778], [9.375, 7.399, 7.33], [2.1, 6.208, 6.879], [9.219, 7.242, 5.712], [4.06, 9.236, 6.039], [2.875, 1.327, 7.084], [2.599, 4.738, 13.739], [3.12, 4.274, 8.304], [8.546, 5.795, 5.387], [6.35, 2.324, 16.245], [6.238, 9.641, 12.173], [1.636, 7.568, 6.106], [6.238, 7.984, 14.26], [5.764, 4.244, 8.279], [7.726, 3.306, 9.967], [3.817, 1.96, 10.908], [8.265, 1.59, 6.215], [4.184, 8.238, 9.095], [0.51, 6.838, 10.488], [4.662, 3.1, 10.176], [7.426, 10.35, 9.913], [0.289, 7.352, 5.18], [3.415, 0.221, 6.04], [9.635, 6.137, 11.073], [3.148, 8.544, 10.327], [9.588, 9.929, 8.044], [7.148, 7.187, 11.852], [4.69, 0.562, 10.686], [7.23, 1.971, 12.185], [7.849, 1.303, 7.794], [10.303, 8.498, 8.093], [2.657, 5.803, 8.353], [1.426, 5.94, 9.456], [7.112, 9.356, 7.412], [8.732, 4.411, 6.206], [4.313, 8.902, 7.59], [8.168, 8.371, 5.178], [0.995, 1.655, 9.311], [8.345, 4.842, 15.795], [10.466, 8.12, 9.647], [4.19, 2.051, 7.73], [7.878, 3.098, 5.714], [4.407, 10.201, 17.946], [2.737, 3.836, 17.615], [2.229, 1.393, 14.15], [1.045, 8.793, 19.47], [1.036, 4.589, 23.325], [9.814, 6.231, 17.76], [4.537, 4.589, 23.325], [1.037, 9.838, 23.326], [9.789, 2.18, 21.316], [1.027, 3.594, 19.491], [4.614, 1.027, 19.628], [8.037, 9.837, 23.325], [8.178, 10.212, 17.909], [4.464, 5.064, 17.704], [6.287, 7.596, 19.222], [4.538, 9.838, 23.325], [2.79, 7.662, 19.204], [6.288, 10.155, 21.506], [6.286, 2.182, 21.316], [9.788, 10.154, 21.505], [7.933, 9.764, 15.911], [9.604, 2.969, 11.935], [1.072, 5.007, 18.041], [2.786, 8.687, 22.896], [4.534, 7.397, 23.263], [9.849, 8.988, 17.609], [9.788, 3.438, 22.898], [3.804, 2.429, 12.428], [4.538, 6.022, 21.795], [8.039, 4.588, 23.326], [8.04, 7.396, 23.266], [4.539, 2.148, 23.273], [9.787, 7.643, 19.213], [2.787, 4.907, 21.507], [10.459, 0.138, 13.702], [2.731, 6.342, 17.629], [9.788, 4.902, 21.503], [6.288, 3.437, 22.899], [9.788, 8.687, 22.897], [7.926, 1.045, 19.593], [1.037, 7.396, 23.27], [4.539, 0.776, 21.8], [2.782, 7.433, 21.312], [8.011, 3.564, 19.134], [1.038, 2.147, 23.271], [0.948, 10.418, 15.976], [8.053, 5.106, 17.751], [1.074, 10.273, 18.034], [2.789, 2.185, 21.318], [5.322, 2.336, 15.029], [9.793, 2.424, 19.197], [2.787, 3.439, 22.9], [1.05, 1.074, 19.664], [6.222, 8.98, 17.655], [2.817, 2.473, 19.183], [6.289, 4.905, 21.508], [6.288, 7.431, 21.314], [6.249, 2.415, 19.217], [8.048, 8.803, 19.368], [4.598, 3.581, 19.302], [1.02, 7.145, 15.281], [8.039, 0.772, 21.798], [1.037, 6.024, 21.796], [10.635, 2.48, 14.921], [2.806, 1.028, 17.782], [8.038, 2.146, 23.268], [1.039, 0.775, 21.799], [4.514, 6.278, 19.558], [8.04, 6.022, 21.796], [9.791, 7.43, 21.314], [6.287, 8.688, 22.896], [2.789, 10.159, 21.508], [6.097, 1.151, 17.462], [9.239, 3.26, 15.786], [4.511, 8.813, 19.44], [1.416, 7.275, 11.746], [2.762, 8.988, 17.586], [1.365, 3.294, 12.84], [6.302, 9.022, 15.774], [9.057, 0.468, 11.948], [6.17, 3.622, 17.274], [8.044, 6.304, 19.655], [3.999, 6.682, 12.318], [6.345, 6.224, 17.718], [4.625, 9.792, 15.79], [4.287, 0.487, 13.781], [3.068, 8.993, 13.044], [9.928, 8.615, 15.088], [4.753, 4.671, 13.588], [1.076, 6.264, 19.655], [3.085, 7.42, 15.236], [9.8, 0.988, 17.818]]}, "run_times": ["melt and quench of 2 cells with the learned potential PET-MAD, 64 runs (164 atoms): 2,234 to 7,259 s each on 4 vCPUs (AMD EPYC, Intel Xeon).", "r²SCAN relaxation, 128 runs (164 atoms): 120 to 1,363 s each on 16 vCPUs (AMD EPYC, Intel Xeon).", "HSE06 single point, 4 runs (164 atoms): 431 to 812 s each on 16 vCPUs (AMD EPYC, Intel Xeon)."]}